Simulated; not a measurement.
{"formula": "GdAgTe2", "space_group": "P-42_1m", "property": "effective masses", "method": {"name": "r²SCAN+rVV10 without spin–orbit coupling or phonons, as the bare bands' conductivity masses, averaged over each edge's carriers at 300 K", "program": "The DFT code and BoltzTraP2 26.3.1", "known_error": "We have no test on magnets, whose masses depend strongly on the functional."}, "notes": ["A carrier's mass is the harmonic mean over directions.", "The distance to the next band is the least at one k-point, among the states within 0.1 eV of the edge.", "The moments are held in their order, which a real crystal may have lost at 300 K. Another order, even of nearly the same energy, can halve or double a heavy mass.", "The remaining notes are on the crystal's structure and ground state.", "Without spin–orbit coupling, a narrow gap in r²SCAN+rVV10 of a compound of Sb, Te, Hg or Tl can be too wide as well as too narrow.", "r²SCAN+rVV10 can choose the wrong magnetic order, or give one to a crystal that really has none."], "caution": "Some of these results are doubtful; see the notes after them.", "values": {"electron_mass_mₑ": 0.65, "electron_masses_by_direction_mₑ": {"in the ab plane": 0.63, "along c": 0.68}, "electron_density_of_states_mass_mₑ": 0.76, "effective_density_of_conduction_states_at_300_K_per_cm3": 1.6e+19, "distance_to_the_next_conduction_band_of_its_spin_eV": 0.04, "hole_mass_mₑ": 0.45, "hole_masses_by_direction_mₑ": {"in the ab plane": 0.52, "along c": 0.36}, "hole_density_of_states_mass_mₑ": 0.44, "effective_density_of_valence_states_at_300_K_per_cm3": 7.4e+18, "distance_to_the_next_valence_band_of_its_spin_eV": 0.18}, "structure": {"cell": {"a": 7.147, "c": 4.668}, "sites": [["Ag", "2a", 0, 0, 0], ["Gd", "2c", 0, 0.5, 0.1997], ["Te", "4e", 0.2029, 0.7029, 0.7136]], "relaxed_in": "r²SCAN+rVV10", "starting_structure": "a calculated one, made by putting other elements into a structure from the Materials Project or the Crystallography Open Database and relaxing it with the learned potential PET-OMat"}, "ground_state": {"method": "r²SCAN+rVV10", "program": "dft", "energy_above_hull_meV_per_atom": 1, "magnetic_order": "antiferromagnetic"}, "notes_on_the_results": {"notes": ["HSE06 puts a band edge in another valley, so the masses may differ from these.", "The magnetic cell is twice as large as the crystal's primitive cell. That folds the bands, so the next band can be the same one, brought from another wavevector."]}, "run_times": {"this_property": ["r²SCAN+rVV10 single point with band energies, 6 runs (16 atoms, 90 k-points, spin-polarised): from 31 s (bands at 33 k-points) to 9.1 min (bands at 320 k-points) on 16 vCPUs, summing to 22 min.", "BoltzTraP2, band interpolation and Boltzmann transport (16 atoms, 32 bands, 563 irreducible k-points): 22 s on 4 vCPUs (Intel Xeon).", "Together these used 5.8 vCPU-hours."]}}